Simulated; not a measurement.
{"formula": "La2RuAu", "space_group": "P4/mmm", "property": "Bader charges", "method": {"name": "r²SCAN, with Bader's analysis of the density", "program": "our DFT code", "known_error": "In our tests on over 100 crystals, our DFT code's and VASP's mean charges of an element differed by 0.01 e in the median, and by about 0.3 e at most, in perchlorates, where our DFT code's match a calculation with all the electrons."}, "notes": ["A Bader charge is not an oxidation state: in a salt it's usually smaller, and in an alloy it also counts how the atoms share the space.", "Our own script averages the atoms' charges, and gives any maximum of the density on a bond between two like atoms of a non-metal or metalloid to those atoms.", "Electrons between the atoms, as in an electride, count as an atom's unless the density has a maximum there.", "The values leave out spin–orbit coupling."], "caution": "The crystal's structure or ground state is in some doubt; see the notes after the results.", "values": {"mean_charges_e": {"La": 1.32, "Ru": -1.45, "Au": -1.18}, "mean_basin_volumes_Å3": {"La": 21.6, "Ru": 25.8, "Au": 29.1}}, "structure": {"cell": {"a": 3.565, "c": 7.723}, "sites": [["La", "2g", 0, 0, 0.2291], ["Ru", "1c", 0.5, 0.5, 0], ["Au", "1d", 0.5, 0.5, 0.5]], "relaxed_in": "r²SCAN", "starting_structure": "a calculated one from the Alexandria database"}, "ground_state": {"method": "r²SCAN", "program": "our DFT code", "energy_above_hull_meV_per_atom": 64, "magnetic_order": "none"}, "notes_on_the_results": {"notes": ["The remaining notes are on the crystal's structure and ground state.", "Another structure of this formula, one from OQMD in space group Amm2, lies 60 meV per atom below the crystal."]}, "run_times": {"this_property": ["Our DFT code, r²SCAN single point with Bader charges (4 atoms, 2,028 k-points): 29 s on 4 vCPUs (Intel Xeon)."]}}